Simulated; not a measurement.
{"formula": "AgBiMoO5", "space_group": "C2/c", "property": "orbital make-up of the electronic states", "method": {"name": "r²SCAN, with Löwdin's projections of the states", "program": "our DFT code", "known_error": "In our tests on 61 crystals, our DFT code and VASP agreed within 0.05 eV on a centre and 1 point on a share nine times in ten, but another choice of orbitals often changes a share by 10 to 60% of itself, and typically moves a centre by 0.1 eV, or by 0.3 for an early metal's d and 0.7 for a metal's p."}, "notes": ["Our DFT code projects the states on free atoms' orbitals, made orthogonal by Löwdin's method, and our own script averages over energy, so counts and shares are approximate.", "A shell's centre is the mean energy of the middle 80% of its filled states, over all its element's atoms, and its marks are the means around their 10% and 90% points. Its count includes its share of the bonds, so a formally empty shell has one too.", "What a shell has below the lowest energy that is counted, as in the 2s bands of N, O and F, is left out, so its count can be short.", "Energies are from the valence-band top, and states are counted down to −12 eV, or −17 for Bi 6s. A shell may have gaps between its marks, so its centre is a mean and needn't be a level. Weight in a distant band can pull a mark far out, and the centre too.", "The shares of the highest filled and the lowest empty state are means over any states that are degenerate with them. Those within 0.3 eV can differ, since a flatter band nearby can outweigh that state.", "The rest of the states lies in shells that aren't named, such as most elements' outer s, or in no orbital, as between the atoms. Most metals' empty p shells aren't projected on, so their neighbours' counts and shares take in part of that weight.", "These states are calculated without spin–orbit coupling, which would split Bi 6p.", "The remaining notes are on the crystal's structure and ground state.", "r²SCAN puts Cu's and Ag's filled d levels too high, so such a compound's gap is typically 0.8 to 1.5 eV too narrow, and can close."], "values": {"filled_shells": {"Ag 4d": {"electrons_per_atom": 9.9, "centre_eV": -3.04, "lower_mark_eV": -4.6, "upper_mark_eV": -1.6}, "Bi 6s": {"electrons_per_atom": 1.8, "centre_eV": -9.32, "lower_mark_eV": -11.3, "upper_mark_eV": -2.0}, "Bi 6p": {"electrons_per_atom": 1.2, "centre_eV": -5.37, "lower_mark_eV": -7.3, "upper_mark_eV": -1.8}, "Mo 4d": {"electrons_per_atom": 3.5, "centre_eV": -6.54, "lower_mark_eV": -7.2, "upper_mark_eV": -5.1}, "O 2p": {"electrons_per_atom": 4.8, "centre_eV": -4.61, "lower_mark_eV": -7.0, "upper_mark_eV": -2.1}}, "shares_within_0.3_eV_of_the_valence_band_top_percent": {"O 2p": 70, "Bi 6s": 17, "Ag 4d": 4, "Mo 4d": 3, "Bi 6p": 2, "the rest": 4}, "shares_within_0.3_eV_of_the_conduction_band_bottom_percent": {"Mo 4d": 50, "O 2p": 22, "Bi 6p": 14, "Ag 4d": 1, "the rest": 13}, "shares_of_the_highest_filled_state_percent": {"O 2p": 72, "Bi 6s": 18, "Ag 4d": 4, "Mo 4d": 2, "the rest": 4}, "shares_of_the_lowest_empty_state_percent": {"Mo 4d": 51, "O 2p": 18, "Bi 6p": 17, "Ag 4d": 1, "the rest": 14}}, "structure": {"cell": {"a": 8.715, "b": 9.2, "c": 8.541, "beta": 118.55}, "sites": [["Ag", "4e", 0, 0.3027, 0.25], ["Bi", "4a", 0, 0, 0], ["Mo", "4e", 0, 0.6359, 0.25], ["O", "4e", 0, 0.0729, 0.25], ["O", "8f", 0.013, 0.2515, 0.5897], ["O", "8f", 0.187, 0.4785, 0.8541]], "relaxed_in": "r²SCAN", "starting_structure": "a calculated one from the Alexandria database"}, "ground_state": {"method": "r²SCAN", "program": "our DFT code", "energy_above_hull_meV_per_atom": 148, "magnetic_order": "none"}, "run_times": {"this_property": ["Our DFT code, r²SCAN single point with density of states (16 atoms, 100 k-points, 800-point k-mesh for the density of states): 38 s on 16 vCPUs (AMD EPYC)."]}}